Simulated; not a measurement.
{"formula": "C13H18N2O3Sn", "space_group": "P-1", "property": "band gap", "method": {"name": "HSE06, without phonons or spin–orbit coupling, but for the values that name the coupling", "program": "dft", "known_error": ""}, "notes": ["HSE06's band edges were sought on its k-mesh, at points where the ground state's bands lie at or near their edges, and where its own levels pointed to a narrower gap. So a place that symmetry doesn't fix is usually taken from those bands, and is only rough.", "The change that spin–orbit coupling makes to the gap is from HSE06 made self-consistent with it.", "Coordinates of k are in the reciprocal axes of the conventional cell."], "structure": {"cell": {"a": 8.155, "b": 9.479, "c": 10.121, "alpha": 63.44, "beta": 69.72, "gamma": 76.83}, "sites": [["N", "2i", 0.1366, 0.1833, 0.502], ["N", "2i", 0.2179, 0.2203, 0.3468], ["H", "2i", 0.0205, 0.4497, 0.1246], ["H", "2i", 0.0596, 0.5394, 0.6943], ["H", "2i", 0.1066, 0.3792, 0.8573], ["H", "2i", 0.0598, 0.9755, 0.2061], ["H", "2i", 0.0781, 0.0531, 0.3722], ["H", "2i", 0.1167, 0.2545, 0.669], ["H", "2i", 0.1366, 0.6764, 0.2136], ["H", "2i", 0.1627, 0.9526, 0.9537], ["H", "2i", 0.2111, 0.677, 0.029], ["H", "2i", 0.2215, 0.8606, 0.6408], ["H", "2i", 0.257, 0.6457, 0.4385], ["H", "2i", 0.2788, 0.5991, 0.8581], ["H", "2i", 0.3265, 0.8412, 0.3457], ["H", "2i", 0.3664, 0.5828, 0.6802], ["H", "2i", 0.3574, 0.8823, 0.7317], ["H", "2i", 0.4055, 0.1054, 0.7493], ["H", "2i", 0.4491, 0.8678, 0.5526], ["H", "2i", 0.4698, 0.6753, 0.4296], ["Sn", "2i", 0.3715, 0.4353, 0.2166], ["C", "2i", -0.0049, 0.5291, 0.1827], ["C", "2i", 0.1725, 0.28, 0.5465], ["C", "2i", 0.1593, 0.6027, 0.1504], ["C", "2i", 0.1625, 0.0449, 0.1119], ["C", "2i", 0.1736, 0.1393, 0.2918], ["C", "2i", 0.2203, 0.0313, 0.9733], ["C", "2i", 0.2373, 0.1474, 0.1382], ["C", "2i", 0.3576, 0.1183, 0.8576], ["C", "2i", 0.3497, 0.8226, 0.6635], ["C", "2i", 0.3711, 0.2427, 0.0197], ["C", "2i", 0.3681, 0.7164, 0.3698], ["C", "2i", 0.3755, 0.6438, 0.7464], ["C", "2i", 0.4317, 0.2207, 0.8798], ["O", "2i", 0.2656, 0.3982, 0.4629], ["O", "2i", 0.4421, 0.3454, 0.0334], ["O", "2i", 0.4331, 0.6933, 0.2295]], "relaxed_in": "r²SCAN+rVV10", "starting_structure": "a measured one from the Crystallography Open Database"}, "values": {"band_gap_eV": 3.03, "gap_type": "indirect, but nearly direct", "valence_top_at": "near k = (0.31, −0.14, 0.49)", "conduction_bottom_at": "zone-boundary point k = (0, 0.5, 0.5)", "least_direct_gap_eV": 3.04, "least_direct_gap_at": "near k = (0.31, −0.14, 0.49)", "band_gap_with_spin_orbit_eV": 3.03, "least_direct_gap_with_spin_orbit_eV": 3.04}, "ground_state": {"method": "r²SCAN+rVV10", "program": "dft", "energy_above_hull_meV_per_atom": 219, "band_gap_eV": 2.3, "band_gap_with_spin_orbit_eV": 2.3, "magnetic_order": "none"}, "notes_on_the_results": {"notes": ["The remaining notes are on the crystal's structure and ground state.", "Its volume ends 8% smaller than in the measured structure from which it began. The calculation leaves out thermal and zero-point expansion."]}, "run_times": {"this_property": ["HSE06 single point with band energies, 2 runs (74 atoms): 23 s (8 k-points, bands at 2 k-points) and 25 s (18 k-points, bands at 8 k-points) on 32 vCPUs.", "HSE06+SOC single point with band energies (74 atoms, 8 k-points, bands at 2 k-points): 1.8 min on 32 vCPUs (AMD EPYC).", "Together these used 83 vCPU-minutes."]}}